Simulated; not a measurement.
{"film": "amorphous In–Ga–Zn oxide (In:Ga:Zn = 3:2:1)", "defect": "an oxygen vacancy", "series": "Oxygen vacancies in amorphous In–Ga–Zn oxide (In:Ga:Zn = 3:2:1), from site to site", "method": "Plane-wave PAW DFT in our DFT code, at the one k-point (¼, ¼, ¼) and at the film's own fixed lattice. r²SCAN found the structures, with the middle of a smooth cutoff at 330 eV in the searches and then at 540 eV. HSE06, DD-PBE0 and HISS are single points at those structures, at 510 eV. DD-PBE0 has 1/ε∞ = 0.267 of exact exchange, by the film's calculated ε∞, and HISS is a double range-separated hybrid. An even number of electrons was relaxed without spin, and then tested for a lower magnetic state in r²SCAN, but in the hybrids only at saddles with a narrow gap. \"HSE06, relaxed\" is no single point, but has each structure converged again in HSE06. At each charge DFT relaxed starting structures about the site, and for a full shell that stayed there a learned potential proposed more. The lowest form at the site was taken, which needn't be the lowest in the cell. Where hops were searched, it then settled, step by step, into any lower minimum that it reaches with its electrons kept, either over less than 0.2 eV or, if that minimum is no hop away, by a way no higher than its lowest hop. Values are for the settled form unless they say otherwise. A vacancy lies at that O site of the perfect film which is left over when all O are matched to those by the least movement, so it can move while trapped electrons stay on some of the same metals. An ionised one often settles at another site, and its main level then includes that move. Annealing, which wasn't done, would let an ionised one find lower sites and the glass close up further about it, and so raise its levels. A formation energy has the Fermi level at the conduction edge, counts O from ½O₂ and H from ½H₂ at rest, and has Kumagai and Oba's correction for a charge's images. A level (q/q′) is the Fermi level at which those charges tie. Levels are counted from the same method's conduction edge in the perfect cell, with its atoms at rest, so a negative one is in the gap and a positive one in the band. That edge is at Γ, from a 2×2×2 mesh. Electrons that spread over more than a quarter of the atoms are the band's, and give no value. Atoms' shares and charges, lengths and harmonic wavenumbers are r²SCAN's. A free energy adds the ideal gas and three modes for each atom that comes or goes, and no other change in the film's vibrations or edges. To see whether the glass itself had relaxed, each full shell's form was undone, with any missing O put back in the best of up to 25 holes. A form one hop away wasn't, and may include such a gain. It's the end of one of the lowest few hops, and others may end lower. In, Ga and Zn count as bonded to O within 2.65, 2.35 and 2.5 Å, and to H within 2.45, 2.2 and 2.25. A bond to O is broken or made if it passes that by 0.15 Å on both sides. Coordinates are in Å from the O, the vacant site, the H or the middle of two H.", "film's_making": "The film is modelled by 8 cubic, periodic and stoichiometric cells of 174 atoms, with no surface and no hydrogen of their own. A learned potential cooled each from a melt, at 10 K/ps from 1,900 to 700 K, at no pressure. r²SCAN relaxed the cells to zero pressure, though a cube keeps a shear stress of about 1 GPa, and aged them: it put a vacancy (neutral, and +2) or a proton at each O, or a hydride beside each metal atom, relaxed, undid that and relaxed again, and kept any form that was over 0.04 eV lower with no O–O or metal–metal bond. A wider search can still find lower ones. A sputtered or ALD film isn't made so, and its structure may differ.", "known_errors": "At 34 sites r²SCAN's search was repeated with twice the effort and another seed. Of their 60 forms, 49 kept their energy within 0.05 eV. Seven came out lower, by up to 0.4 eV (about 30% of r²SCAN's gap), and four higher, by up to 0.75. Forms in five compositions were relaxed again in cells eight times as large, in r²SCAN at the lower cutoff and with no new search. Some bare vacancies then gave their electrons to the band, and fell by 0.4 to 1.5 eV (30% of r²SCAN's gap or more), so the small cell can hold forms that a film wouldn't. They were all three neutral ones whose filled level lay within 0.3 eV of the conduction edge, three of 13 from there to 0.7, and seven of nine at +1 within 0.6, but none of 13 deeper forms. With electrons kept at the defect, 39 levels moved by 0.05 eV (root mean square; 4% of that gap), and 81 formation energies by 0.06, but 20 others, in which more than five atoms move over 0.5 Å, by 0.18 (15%). At the same structures, 16 r²SCAN levels differed in VASP by 0.04 eV, and 40 formation energies by 0.07 (root mean squares; 3 and 5% of the gap). From each method's conduction edge, 29 levels lay on average 0.57 eV higher in r²SCAN than in the RPA with G₀W₀'s edge, and 0.40 higher in HSE06 (19 and 14% of G₀W₀'s gap). DD-PBE0's and HISS's differed from the RPA's by 2 and 5% of it (root mean squares), though their gaps are 17% wider. Where the ionised vacancy barely stays at its site, how far it settles depends on the search. ", "lab_check": "We found no measured thermodynamic level or formation energy of this defect in an amorphous film, so those and their trends with composition are unchecked. In crystalline ZnO, each method makes the vacancy deep, with no stable +1 charge, as is observed. Its filled level's depth there was 32% (1.0 eV) less than its absorption peak's energy in HSE06, which misses our bar of 0.8 eV, and 9 to 11% less in DD-PBE0 and HISS. With no bar set, 53 neutral vacancies' filled levels in amorphous InGaZnO₄ were compared with the mean optical depths of states in two sorts of transistor, which were put down to vacancies only by comparison with DFT. On average HSE06's were 17 and 31% too shallow, DD-PBE0's 36 and 13% too deep, and HISS's within 15%. HSE06's gap of amorphous InGaZnO₄ is 21% under measured ones, and DD-PBE0's and HISS's are 8 to 9% over.", "cell": {"atoms": "In36 Ga24 Zn12 O102", "side_Å": 13.08, "film's_density_g/cm³": 6.15}, "site": "cell 8, site 126 (InGa2), an O that was chosen at random, apart from its cell's others", "that_O_in_the_perfect_film": {"its_metals_(and_how_many_O_each_has)": "Ga at 1.86 Å (4 O), Ga at 1.95 Å (5 O), In at 2.15 Å (6 O)", "Bader_charge_e": -1.3, "electron's_potential_energy_over_the_mean_at_O_eV": -0.34, "atoms_within_3.5_Å_xyz": "O 0.00 0.00 0.00; Ga 0.01 0.73 -1.71; Ga -1.29 0.31 1.43; In 1.14 -1.71 0.63; O -0.58 -1.63 2.16; O -1.86 1.96 0.72; O -1.26 -0.17 -2.68; O 2.73 -1.21 -0.76; O 2.08 -0.56 2.23; Ga 2.37 1.25 1.68; O -2.94 -0.48 1.07; O 0.88 2.20 2.16; O 2.66 1.80 -0.02; O 1.54 0.40 -2.88; O -0.04 2.39 -2.50"}, "cell's_gap_eV": {"r²SCAN": 1.42, "HSE06": 2.54, "DD-PBE0": 3.39, "HISS": 3.45, "HSE06, relaxed": 2.6}, "calculated_static_permittivity_in_the_correction": 14.0, "charges": [{"charge": "+2", "starting_structures": "29, of which 5 went to another place or bonding", "film's_change": {"furthest_move": "Ga by 1.91 Å", "move_over_0.5_Å": "1 Ga, 1 Zn and 4 O", "bonds_broken": "1 In–O, 1 Ga–O and 2 Zn–O", "bonds_made": "1 In–O, 1 Ga–O and 1 Zn–O"}, "atoms_within_3.5_Å_xyz": "O -0.45 -1.10 1.79; In 1.20 -1.74 0.64; Ga -1.60 0.39 1.75; O -1.88 1.88 0.73; O 2.65 -1.18 -0.78; O 0.85 2.06 2.17; O -1.18 -0.04 -2.93; O 2.20 -0.60 2.20; O 2.63 1.78 -0.01; Ga 2.41 1.23 1.69; O -3.20 -0.40 1.26", "formation_energy_eV": {"r²SCAN": 3.38, "HSE06": 3.45, "DD-PBE0": 4.17, "HISS": 4.18, "HSE06, relaxed": 3.52}, "of_which_the_images'_correction_in_r²SCAN_eV": 0.4, "a_lower_form_one_hop_away": {"hop": "the vacancy moves", "barrier_in_r²SCAN_eV": 0.99, "formation_energy_eV": {"r²SCAN": 2.3, "HSE06": 2.4, "DD-PBE0": 3.16, "HISS": 3.32}}}, {"charge": "+1", "starting_structures": "2, of which 1 gave electrons to the conduction band", "trapped_electrons": {"of_the_highest_filled_level": "Ga with 3 O has 41% (and gains 0.57 e)"}, "film's_change": {"furthest_move": "O by 0.65 Å", "move_over_0.5_Å": "1 O", "bonds_broken": "1 Ga–O", "bonds_made": "2 In–O"}, "trapped_electrons'_Kohn–Sham_level_eV": {"r²SCAN": -0.67, "HSE06": -1.17, "DD-PBE0": -1.96, "HISS": -1.78, "HSE06, relaxed": -1.2}, "formation_energy_eV": {"r²SCAN": 4.51, "HSE06": 4.55, "DD-PBE0": 4.94, "HISS": 5.18, "HSE06, relaxed": 4.58}, "of_which_the_images'_correction_in_r²SCAN_eV": 0.12}, {"charge": "0", "starting_structures": "31, of which 6 gave electrons to the conduction band", "trapped_electrons": {"of_the_highest_filled_level": "Ga with 3 O has 21% (and gains 0.68 e), In with 5 O has 17% (and gains 0.53 e)", "closest_of_those_metals": "Ga–In at 2.88 Å, against 3.57 in the perfect film"}, "film's_change": {"furthest_move": "Ga by 0.65 Å", "move_over_0.5_Å": "1 Ga, 1 In and 1 O", "bonds_made": "1 In–O"}, "atoms_within_3.5_Å_xyz": "In 0.92 -1.35 0.29; Ga 0.14 0.57 -1.72; Ga -1.77 0.27 1.85; O -0.75 -1.37 2.06; O -1.91 1.77 0.79; O 2.02 -0.54 2.05; O -1.20 -0.17 -2.77; Ga 2.35 1.28 1.65; O 0.83 2.19 2.12; O 2.80 -1.17 -0.89; O 2.71 1.79 -0.05; O 0.03 2.29 -2.45; O 1.63 0.39 -3.02", "trapped_electrons'_Kohn–Sham_level_eV": {"r²SCAN": -1.0, "HSE06": -1.63, "DD-PBE0": -2.43, "HISS": -2.22, "HSE06, relaxed": -1.72}, "formation_energy_eV": {"r²SCAN": 4.25, "HSE06": 4.08, "DD-PBE0": 4.11, "HISS": 4.46, "HSE06, relaxed": 4.05}, "a_lower_form_one_hop_away": {"hop": "the vacancy moves", "barrier_in_r²SCAN_eV": 1.8, "formation_energy_eV": {"r²SCAN": 3.84, "HSE06": 3.62, "DD-PBE0": 3.67, "HISS": 4.1, "HSE06, relaxed": 3.62}}}], "level_(+2/0)_from_the_conduction_edge_eV": {"r²SCAN": 0.44, "HSE06": 0.32, "DD-PBE0": -0.03, "HISS": 0.14, "HSE06, relaxed": 0.26}, "that_level_with_the_lower_forms_one_hop_away_eV": {"r²SCAN": 0.77, "HSE06": 0.61, "DD-PBE0": 0.26, "HISS": 0.39}, "stable_charge_at_the_conduction_edge,_before_any_hop": {"r²SCAN": "+2", "HSE06": "+2", "DD-PBE0": "0", "HISS": "+2", "HSE06, relaxed": "+2"}, "those_methods_agree_on_it": false, "levels_with_every_charge_at_the_chosen_site_eV": {"(+2/+1)": {"r²SCAN": 1.13, "HSE06": 1.11, "DD-PBE0": 0.78, "HISS": 1.0, "HSE06, relaxed": 1.06}, "(+1/0)": {"r²SCAN": -0.26, "HSE06": -0.48, "DD-PBE0": -0.83, "HISS": -0.72, "HSE06, relaxed": -0.53}}, "correlation_energy_U_there,_the_second_electron's_level_less_the_first's_eV": {"r²SCAN": -1.39, "HSE06": -1.58, "DD-PBE0": -1.61, "HISS": -1.72, "HSE06, relaxed": -1.58}, "repeats": [{"method": "Exact exchange with RPA correlation in our DFT code, on r²SCAN's orbitals, with a screening cutoff of 200 eV and at the same k-point and structures. The program warns of so coarse a mesh, but in one InGaZnO₄ cell a 2×2×2 one moved a level and two barriers by under 0.01 eV (about 1% of a barrier). The gap and the edge are G₀W₀'s, on r²SCAN, with a 2×2×2 mesh and a screening cutoff of 100 eV, and the images' correction is r²SCAN's.", "cell's_gap_eV": 2.93, "level_(+2/0)_from_the_conduction_edge_eV": -0.03}], "notes": ["In DD-PBE0, the other charge is the stable one after that hop."], "note_on_the_runs": "A run of rough relaxations has up to four, with the time of all and the steps of the longest.", "run_times": ["rough r²SCAN relaxations of a search, in our DFT code, 28 runs (173 to 174 atoms): 85 to 2,667 s each on 4 vCPUs (AMD EPYC, Intel Xeon).", "relaxations with a learned potential, and not DFT, 2 runs (173 atoms): 6 to 7 s each on one shared H100.", "r²SCAN relaxation and single point, in our DFT code, 4 runs (173 to 174 atoms): 187 to 654 s each on 8 vCPUs (AMD EPYC, Intel Xeon).", "single points in HSE06, DD-PBE0, HISS, with the search for lower states, in our DFT code, 4 runs (173 to 174 atoms): 41 to 94 s each on one H100.", "HSE06 relaxation and single point, in our DFT code, 4 runs (173 to 174 atoms): 24 to 48 s each on one H100.", "the molecule O₂ in each method, in our DFT code (2 atoms): 291 s on 8 vCPUs (AMD EPYC).", "r²SCAN force constants by finite differences, in our DFT code (174 atoms): 468 s on 8 vCPUs (Intel Xeon).", "single point with r²SCAN, then GW, in our DFT code (174 atoms): 45 s on one H100.", "single point with r²SCAN, then the RPA, in our DFT code, 2 runs (173 atoms): 101 s each on one H100.", "single points in r²SCAN, HSE06, DD-PBE0, HISS, with the search for lower states, in our DFT code (174 atoms): 135 s on one H100.", "single points in HSE06, with the search for lower states, in our DFT code (174 atoms): 41 s on one H100."]}